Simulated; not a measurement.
{"formula": "CuZn6Ga2", "space_group": "Immm", "property": "orbital make-up of the electronic states", "method": {"name": "r²SCAN, with Löwdin's projections of the states", "program": "our DFT code", "known_error": "In our tests on 61 crystals, our DFT code and VASP agreed within 0.05 eV on a centre and 1 point on a share nine times in ten, but another choice of orbitals often changes a share by 10 to 60% of itself, and typically moves a centre by 0.1 eV, or by 0.3 for an early metal's d and 0.7 for a metal's p."}, "notes": ["Our DFT code projects the states on free atoms' orbitals, made orthogonal by Löwdin's method, and our own script averages over energy, so counts and shares are approximate.", "A shell's centre is the mean energy of the middle 80% of its filled states, over all its element's atoms, and its marks are the means around their 10% and 90% points. Its count includes its share of the bonds, so a formally empty shell has one too.", "In our tests against measurement (in arXiv:1505.05245 and arXiv:2007.11150), r²SCAN put the d states of Zn and Cd 1.6 to 3.2 eV too high.", "Energies are from the Fermi level, and states are counted down to −12 eV, or −17 for Zn 3d, Ga 4s and Ga 4p. A shell may have gaps between its marks, so its centre is a mean and needn't be a level. Weight in a distant band can pull a mark far out, and the centre too.", "Densities of states are of both spins, and are converged to about 5%, except beside narrow peaks and in dips. Those at the Fermi level are averaged over about 0.1 eV, so beside a steep edge they take in its tail."], "caution": "Some of these results are doubtful; see the notes after them.", "structure": {"cell": {"a": 4.107, "b": 5.899, "c": 12.312}, "sites": [["Cu", "2a", 0, 0, 0], ["Zn", "4h", 0, 0.2701, 0.5], ["Zn", "8l", 0, 0.2407, 0.1604], ["Ga", "4i", 0, 0, 0.3344]], "relaxed_in": "r²SCAN", "starting_structure": "a calculated one from the Alexandria database"}, "values": {"filled_shells": {"Cu 3d": {"electrons_per_atom": 9.8, "centre_eV": -3.46, "lower_mark_eV": -4.4, "upper_mark_eV": -2.8}, "Zn 3d": {"electrons_per_atom": 10.0, "centre_eV": -7.47, "lower_mark_eV": -7.8, "upper_mark_eV": -7.1}, "Ga 4s": {"electrons_per_atom": 1.6, "centre_eV": -6.67, "lower_mark_eV": -9.5, "upper_mark_eV": -2.0}, "Ga 4p": {"electrons_per_atom": 3.5, "centre_eV": -3.07, "lower_mark_eV": -7.3, "upper_mark_eV": -0.6}}, "states_at_the_fermi_level_per_eV_per_atom": 0.3, "mean_states_per_eV_per_atom_in_ranges_from_the_fermi_level": {"−1.5 to 0 eV": 0.34, "−0.3 to 0 eV": 0.3, "0 to 0.3 eV": 0.29, "0 to 1.5 eV": 0.27}, "shares_at_the_fermi_level_percent": {"Ga 4p": 43, "Ga 4s": 4, "Zn 3d": 2, "Cu 3d": 2, "the rest": 49}, "states_at_the_fermi_level_per_eV_per_atom_of_its_element": {"Cu 3d": 0.049, "Zn 3d": 0.011, "Ga 4s": 0.053, "Ga 4p": 0.57}}, "ground_state": {"method": "r²SCAN", "program": "our DFT code", "energy_above_hull_meV_per_atom": 92, "magnetic_order": "none"}, "notes_on_the_results": {"notes": ["Within 1.5 eV of the Fermi level the density of states, per eV and atom and averaged over about 0.1 eV, is highest (0.39) at −1.30 eV. Within 1.5 eV of the Fermi level it is lowest (0.24) at +1.35 eV.", "The rest of the states lies in shells that aren't named, such as most elements' outer s, or in no orbital, as between the atoms. At the Fermi level it is so large that the named shells are a poor description. Most metals' empty p shells aren't projected on, so their neighbours' counts and shares take in part of that weight."]}, "run_times": {"this_property": ["Our DFT code, r²SCAN single point with density of states (9 atoms, 9×9×9 k-mesh, 17×17×17 k-mesh for the density of states): 29 s on 16 vCPUs (AMD EPYC)."]}}